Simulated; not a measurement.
{"molecule": "Zn(iBu)", "what": "The cross section and rate for the ionisation of isobutylzinc by electrons, with its polarisability, in the gas", "formula": "C4H9Zn", "ligands": {"iBu": "isobutyl"}, "about": "Each species is calculated as one molecule in vacuum, in its lowest form found. Molecules are chosen to fill series, and some have never been made.", "series": ["The ions of ZnX, in the gas"], "method": {"structure": "The lowest form found of the neutral, a doublet, from starts that the learned potential OrbMol-v2 proposed. It was relaxed in ωB97X-D3(BJ), in PySCF.", "cross_section": "The binary-encounter-Bethe (BEB) model of Kim and Rudd (Phys. Rev. A 50, 3954), a formula with no fitted constant, on the binding and kinetic energies of Hartree–Fock orbitals from PySCF 2.15.1. Those are in def2-TZVP. The level with the largest share (99%) of the orbital that ωB97X-D3(BJ)'s ion lacks is moved to ωB97M-V's vertical ionisation energy, as is any that lies above that, and the others keep Hartree–Fock's energies, which are often too deep. The rates depend strongly on those levels, so they're rougher than the peak. It's the total over all the ions that a collision gives, but leaves out excitation followed by autoionisation. Orbitals of like energies are listed together. Atoms beyond Ne have that basis uncontracted, and SBKJC core potentials, after Huo and Kim (Chem. Phys. Lett. 319, 576). Ionisation from those cores is left out.", "on_G₀W₀'s_levels": "The same sum, on ωB97X-D3(BJ)'s orbitals in that basis, with their binding energies from PySCF's G₀W₀ (density-fitted, by analytic continuation), and with no level moved. Each estimates a band of the photoelectron spectrum, without spin–orbit coupling, though beyond about 20 eV a real band often breaks up into satellites. Levels that DFT puts deeper than 40 eV only keep DFT's energies, and are marked so. A level's make-up is Löwdin's, in the free atoms' orbitals. Each spin has levels of its own, which only roughly stand for the ion's multiplets.", "dipole_and_polarisability": "ωB97M-V without its VV10 term, in PySCF, with all electrons in x2c-TZVPPall and diffuse functions. The polarisability is the electronic part alone, from the dipole in small static fields."}, "checks_against_measurements": ["On 13 measured peak cross sections of main-group molecules (etchants, CO2 and halides of Si, Ga, Ge and Sn), BEB on Hartree–Fock's levels is off by a mean of 1.54 Å² (20.6%), and it misses the limits that were set beforehand (20% in values, 50% in their differences, and 85% of those with the right sign). Its mean signed error is -9.8%, and its largest is 3.71 Å². Its differences between related molecules are 38% off, and 10 of the 11 that are clearly not zero have the right sign. On those 13, BEB on G₀W₀'s levels is off by 22.7%, and misses the limits too. On 7 more (alcohols, oxides of nitrogen and C2H2), which are too few to judge, the two are off by 12.5% and 20.6%, or 16.1% and 19.5% with a rough value for SiMe4.", "The rates, and the cross sections away from the peak, aren't checked.", "On 240 measured photoelectron bands up to 20 eV, of 50 small closed-shell molecules with no metal (matched in order), G₀W₀ is off by a mean of 0.24 eV (1.6%) and at most 1.0 eV, which passes the limit of 3% that was set beforehand. On 58 measured first bands of closed shells, many with heavy atoms, G₀W₀ is off by a mean of 0.15 eV (1.3%) and at most 0.5 eV, which passes the limit of 3% that was set beforehand. Radicals' aren't checked.", "On 16 measured polarisabilities (of hydrides, halides, three metallocenes and OsO4), ωB97M-V is off by a mean of 0.31 Å³ (3.6%), which passes the limit of 6% that was set beforehand, as do its trends. It had no case like this one, so this counts as unchecked."], "vertical_ionisation_energy_eV": {"ωB97M-V": 6.89, "PBE0-D3(BJ)": 6.89, "r²SCAN-D4": 7.01, "B2GP-PLYP-D3(BJ)": 6.85, "CCSD(T)": 6.9}, "Hartree–Fock_orbitals_[binding_eV,kinetic_eV,electrons]": [[7.2, 19.3, 1, "moved to the ionisation energy"], [9.4, 24.6, 1], [11.0, 28.9, 1], [12.6, 34.5, 4], [13.1, 30.1, 2], [13.8, 28.9, 2], [14.5, 26.9, 2], [15.9, 26.9, 4], [17.0, 26.1, 2], [20.1, 84.8, 1], [20.3, 94.4, 1], [21.0, 256.6, 1], [21.2, 227.4, 1], [21.2, 298.6, 8], [24.3, 39.8, 1], [24.8, 40.8, 1], [25.2, 34.8, 2], [29.2, 34.8, 2], [105.7, 151.1, 6], [158.0, 79.2, 2], [305.1, 435.9, 8]], "BEB_cross_section_Å²": {"8 eV": 0.245, "10 eV": 0.728, "12 eV": 1.31, "15 eV": 2.69, "20 eV": 5.65, "30 eV": 9.91, "50 eV": 13.4, "70 eV": 14.0, "100 eV": 13.6, "200 eV": 11.0, "500 eV": 6.67, "1000 eV": 4.15}, "its_peak": {"eV": 72, "Å²": 14.1}, "BEB_rate_coefficient_for_Maxwellian_electrons_m³_per_s": {"kT = 2 eV": {"value": 8.7e-16, "with_the_methods'_highest_and_lowest_ionisation_energies": [8.2e-16, 8.9e-16]}, "kT = 3 eV": {"value": 4.6e-15, "with_the_methods'_highest_and_lowest_ionisation_energies": [4.5e-15, 4.7e-15]}, "kT = 5 eV": {"value": 2.3e-14, "with_the_methods'_highest_and_lowest_ionisation_energies": [2.3e-14, 2.3e-14]}, "kT = 10 eV": {"value": 1e-13, "with_the_methods'_highest_and_lowest_ionisation_energies": [1e-13, 1.1e-13]}}, "on_G₀W₀'s_levels": {"G₀W₀_levels_[binding_eV,kinetic_eV,electrons,make-up]": [[7.0, 25.2, 1, "50% Zn 4s, 30% C 2p"], [9.5, 26.6, 1, "48% C 2p, 40% Zn 4s"], [10.5, 30.5, 1, "45% C 2p, 39% Zn 4s"], [11.8, 36.0, 4, "73% C 2p, 24% H 1s"], [12.3, 33.7, 2, "60% C 2p, 36% H 1s"], [13.0, 31.5, 2, "56% C 2p, 42% H 1s"], [13.7, 28.8, 2, "59% C 2p, 38% H 1s"], [14.8, 42.4, 2, "65% C 2p, 26% H 1s"], [14.9, 34.9, 2, "64% C 2p, 29% H 1s"], [15.7, 95.1, 2, "52% C 2p, 24% Zn 3d"], [16.4, 286.9, 5, "94% Zn 3d"], [16.5, 230.4, 2, "74% Zn 3d"], [16.5, 300.8, 3, "99% Zn 3d"], [18.5, 38.8, 2, "34% C 2p, 32% H 1s"], [21.5, 37.1, 2, "48% C 2s, 29% H 1s"], [22.3, 35.6, 2, "48% C 2s, 34% H 1s"], [25.2, 35.4, 2, "66% C 2s, 22% H 1s"], [89.9, 150.5, 6, "100% Zn 3p", "DFT's"], [137.2, 78.8, 2, "100% Zn 3s", "DFT's"], [279.3, 435.5, 8, "99% C 1s", "DFT's"]], "BEB_cross_section_Å²": {"8 eV": 0.192, "10 eV": 0.592, "12 eV": 1.19, "15 eV": 2.88, "20 eV": 6.16, "30 eV": 10.8, "50 eV": 14.5, "70 eV": 15.3, "100 eV": 14.9, "200 eV": 12.1, "500 eV": 7.44, "1000 eV": 4.65}, "its_peak": {"eV": 74, "Å²": 15.3}, "BEB_rate_coefficient_for_Maxwellian_electrons_m³_per_s": {"kT = 2 eV": 8e-16, "kT = 3 eV": 4.6e-15, "kT = 5 eV": 2.4e-14, "kT = 10 eV": 1.1e-13}, "agreement": "Its first level, at 6.96 eV, is 1% above ωB97M-V's vertical ionisation energy. Its peak is 9% above that on Hartree–Fock's levels, and its rate at kT = 3 eV is within 1% of theirs."}, "in_ωB97M-V": {"dipole_moment_D": 0.7, "mean_polarisability_Å³": 13.8}, "atoms_in_ωB97X-D3(BJ)_Å": "Zn 0.000 0.000 0.000; C 1.193 2.164 -2.326; C 0.069 1.213 -2.746; C 0.639 -0.081 -3.332; C -0.895 0.934 -1.590; H 1.845 2.422 -3.177; H 0.790 3.102 -1.910; H 1.828 1.700 -1.550; H -0.502 1.716 -3.553; H -0.165 -0.768 -3.643; H 1.259 -0.609 -2.584; H 1.276 0.116 -4.209; H -1.727 0.279 -1.905; H -1.335 1.866 -1.194", "run_times": ["ωB97X-D3(BJ) relaxations of a neutral species, with its vibrations, and its single points in four functionals and with spin–orbit coupling, and its ions at that structure, its Hartree–Fock orbitals and its dipole in small fields, in PySCF (14 atoms): 1,125 s on 4 vCPUs (AMD EPYC).", "ωB97X-D3(BJ) single points of a neutral and its cation, with the neutral's Hartree–Fock orbitals and G0W0 levels, in PySCF (14 atoms): 84 s on 4 vCPUs (AMD EPYC)."]}